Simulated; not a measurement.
{"formula": "SrHgGeSe4", "space_group": "Ama2", "property": "lattice thermal conductivity", "of": {"temperature_K": 300}, "method": {"name": "the phonons' Boltzmann equation with three-phonon, four-phonon and isotope scattering, and wave-like tunnelling between branches, on forces from r²SCAN+rVV10", "program": "The DFT code, phono3py 4.13 and FourPhonon 1.3, with our own scripts for the force constants", "known_error": "In our test of r²SCAN near 300 K on 7 crystals with such strongly damped phonons, it was typically a factor of 1.4 from the measured value, and mostly too low."}, "notes": ["The conductivity is a mean over directions, for the perfect lattice as it is at 0 K, whether or not that survives to this temperature.", "The force constants were fitted to the forces in 100 randomly displaced supercells, with Born charges found by perturbation theory with r²SCAN.", "The strongest bonds set the cubic forces' share, which says little of a loosely held atom.", "The carriers' medians are weighted by the heat that each mode carries, and that of the free path needn't be the product of the other two. These medians follow whichever modes still carry the heat, so more scattering can raise them.", "Branches are counted from the lowest at each wavevector.", "The phonons' mesh has 450 wavevectors, and a listed mode's share of the heat is that of all its equivalent wavevectors together. The modes nearest Γ also stand for the longer waves that the mesh misses, so their shares, and those of the lowest frequencies, depend on the mesh. The four-phonon rates are sampled at random, so the lifetime and share of a mode that is scattered mostly that way can be far off.", "Tunnelling between branches is in the conductivity, and is left out of the shares of the heat and of the medians.", "An element's sites are numbered in the order in which the structure lists them.", "Wavevectors q are in the reciprocal axes of the conventional cell. After ≡ comes the shortest equivalent one.", "The values leave out spin–orbit coupling.", "The remaining notes are on the crystal's structure and ground state.", "The gap in r²SCAN+rVV10 is typically 20 to 30% too narrow, by our tests."], "caution": "Some of these results are doubtful; see the notes after them.", "structure": {"cell": {"a": 10.827, "b": 10.739, "c": 6.687}, "sites": [["Sr", "4a", 0, 0, 0], ["Hg", "4b", 0.25, 0.1675, 0.4406], ["Ge", "4b", 0.25, 0.2821, 0.9834], ["Se", "4b", 0.25, 0.0896, 0.8022], ["Se", "4b", 0.25, 0.4357, 0.7379], ["Se", "8c", 0.0755, 0.2709, 0.1973]], "relaxed_in": "r²SCAN+rVV10", "starting_structure": "a measured one from the Crystallography Open Database"}, "values": {"conductivity_W_per_m_K": 0.55, "conductivity_by_axis_W_per_m_K": {"a": 0.51, "b": 0.52, "c": 0.62}, "isotopically_pure_conductivity_W_per_m_K": 0.55, "conductivity_in_100_nm_grains_W_per_m_K": 0.48, "conductivity_by_axis_within_one_100_nm_grain_W_per_m_K": {"a": 0.43, "b": 0.45, "c": 0.54}, "frequency_below_which_heat_is_carried_in_100_nm_grains_cm-1": {"50%": 40, "90%": 88}, "percent_of_heat_by_the_lowest_three_branches_in_100_nm_grains": 34, "lattice_thermal_diffusivity_mm2_per_s": 0.38, "isochoric_heat_capacity_MJ_per_m3_K": 1.43, "heat_carriers": {"median_free_path_nm": 5.3, "median_speed_km_per_s": 1.3, "median_lifetime_ps": 4.7, "percent_of_heat_capacity_that_carries_half_the_heat": 1.2}, "frequency_below_which_heat_is_carried_cm-1": {"50%": 31, "90%": 80}, "percent_of_heat_by_frequency_cm-1": {"0 to 20": 35, "20 to 40": 23, "40 to 60": 24, "60 to 80": 8, "80 to 100": 4, "100 to 120": 2, "over 120": 4}, "percent_of_heat_by_branch": {"1": 9, "2": 25, "3": 11, "4": 3, "5": 11, "6": 9, "7 to 42": 32}, "modes_that_carry_the_most_heat": [{"branch": 2, "at": "q = (1/5, 0, 0)", "equivalent_wavevectors": 2, "frequency_cm-1": 10, "speed_km_per_s": 1.7, "lifetime_ps": 86, "percent_of_heat": 5.5}, {"branch": 2, "at": "q = (0, 1/5, 1/9)", "equivalent_wavevectors": 4, "frequency_cm-1": 15, "speed_km_per_s": 1.7, "lifetime_ps": 36, "percent_of_heat": 3.8}, {"branch": 2, "at": "q = (0, 1/5, 0)", "equivalent_wavevectors": 2, "frequency_cm-1": 13, "speed_km_per_s": 2.0, "lifetime_ps": 37, "percent_of_heat": 3.5}, {"branch": 3, "at": "q = (0, 0, 1/9)", "equivalent_wavevectors": 2, "frequency_cm-1": 21, "speed_km_per_s": 3.4, "lifetime_ps": 15, "percent_of_heat": 3.4}, {"branch": 2, "at": "q = (0, 0, 1/9)", "equivalent_wavevectors": 2, "frequency_cm-1": 11, "speed_km_per_s": 1.9, "lifetime_ps": 48, "percent_of_heat": 3.3}, {"branch": 2, "at": "q = (1/5, 1/5, 1/9)", "equivalent_wavevectors": 8, "frequency_cm-1": 17, "speed_km_per_s": 1.5, "lifetime_ps": 20, "percent_of_heat": 3.0}, {"branch": 2, "at": "q = (1/5, 1/5, 0)", "equivalent_wavevectors": 4, "frequency_cm-1": 16, "speed_km_per_s": 1.8, "lifetime_ps": 21, "percent_of_heat": 2.7}, {"branch": 1, "at": "q = (1/5, 0, 0)", "equivalent_wavevectors": 2, "frequency_cm-1": 9, "speed_km_per_s": 1.4, "lifetime_ps": 58, "percent_of_heat": 2.5}], "heat_capacity_weighted_anharmonic_linewidth_percent_of_frequency": 7.5, "that_linewidth_without_four_phonon_scattering_percent": 4.8, "cubic_forces_at_classical_thermal_displacements_percent_of_harmonic": 21, "four_phonon_percent_of_heat_carrying_phonons_scattering": 24, "tunnelling_percent_of_conductivity": 28}, "ground_state": {"method": "r²SCAN+rVV10", "program": "dft", "energy_above_hull_meV_per_atom": 0, "magnetic_order": "none"}, "notes_on_the_results": {"notes": ["The conductivity would be 33% higher without four-phonon scattering, and unchanged in the relaxation-time approximation.", "Our own correction for the longest sound waves, which phono3py's mesh samples poorly, gives 10% of the conductivity.", "The grains' walls are taken to scatter every phonon. The conductivity in grains includes 0.16 W/(m K) of tunnelling, which was calculated again with the walls' scattering added to the modes' widths. The values by axis within one grain include tunnelling.", "Tunnelling isn't calculated again for the mean values without four-phonon scattering and with one isotope of each element, but is held at 0.16 W/(m K).", "By the fitted force constants, the lowest optical mode at Γ is 21 cm⁻¹, moving the atoms mostly along a, with 63% of its kinetic energy on Hg and 23% on Se (10% on Se3); and the lowest mode of the waves that double the cell, at the zone-boundary point q = (0, 0, 1) ≡ (0, 1, 0), is 14 cm⁻¹, moving the atoms mostly along a, with 90% of its kinetic energy on Hg. Under 40 cm⁻¹ the fit can be off by tens of cm⁻¹, and can hide a weak instability. A mode can be low because its atoms are heavy, so these shares needn't show which atom is held most loosely.", "At 300 K its phonons are strongly damped. Heat then also shifts their frequencies, which is left out, and can change the value by a third or more.", "A separate calculation of its harmonic spectrum, by frozen waves, found no imaginary mode at its own wavevectors."]}, "run_times": {"this_property": ["Drawing of randomly displaced supercells: 2 s on 4 vCPUs (AMD EPYC).", "r²SCAN+rVV10 single point, 104 runs: from 10 s (42 atoms, 6 k-points) to 81 s (70 atoms, 12 k-points) on 16 vCPUs (AMD EPYC), summing to 40 min.", "r²SCAN DFPT permittivity and Born charges with their ground state (14 atoms, 75 k-points, further k-points of its own for the field's response): 64 s on 16 vCPUs (AMD EPYC).", "phono3py and FourPhonon, phonon Boltzmann transport with three-phonon scattering and randomly sampled four-phonon processes, after a fit of force constants to given forces (14 atoms, 450 three-phonon q-points): 3.1 min on 16 vCPUs (AMD EPYC).", "Together these used 12 vCPU-hours."]}}